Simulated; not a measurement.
{"formula": "LaMnSe3", "space_group": "P2_1/c", "property": "magnetic ground state among collinear orders", "method": {"name": "r²SCAN+rVV10", "program": "dft", "known_error": "On insulators without a U in our tests, it told rightly whether a magnet has a net moment or is an antiferromagnet in 124 of 135, missed measured ordered moments by 0.4 μB on average, and gave an order to 9 of 22 that really have none. Its competing phases and elements may have used any of our builds. Put on one zero, their energies agreed within 0.13 meV per atom in nine of ten, but about one magnetic run in fifty ended in another state."}, "notes": ["The moments are spins alone, and a site's is that within a sphere whose radius is about 0.4 of its atom's shortest bond.", "A label such as Se1 counts that element's sites, in the structure's order."], "caution": "Some of these results are doubtful; see the notes after them.", "structure": {"cell": {"a": 9.034, "b": 7.544, "c": 8.783, "beta": 117.65}, "sites": [["La", "4e", 0.1309, 0.217, 0.0613], ["Mn", "4e", 0.3093, 0.6193, 0.9212], ["Se", "4e", 0.0156, 0.5119, 0.7898], ["Se", "4e", 0.25, 0.6733, 0.6102], ["Se", "4e", 0.394, 0.2044, 0.447]], "relaxed_in": "r²SCAN+rVV10", "starting_structure": "a calculated one from the Alexandria database"}, "values": {"magnetic_order": "antiferromagnetic", "kind_of_order_is_decided_in_this_method": true, "net_moment_μB_per_formula_unit": 0.0, "site_moments_μB": {"Mn": [3.77, -3.77], "Se1": [0.07, -0.07], "Se2": [0.04, -0.04]}, "list_of_orders": [{"order": "the ground state's order (spins opposed in all of the Mn–Mn pairs at 3.59 Å, none at 4.81 Å and none at 6.21 Å)", "energy_meV_per_magnetic_atom": -10.4}, {"order": "spins opposed in all of the Mn–Mn pairs at 3.59 Å, none at 4.81 Å and all at 6.21 Å", "energy_meV_per_magnetic_atom": -5.5}, {"order": "parallel spins", "energy_meV_per_magnetic_atom": 0}, {"order": "spins opposed in half of the Mn–Mn pairs at 3.59 Å, none at 4.81 Å and half at 6.21 Å", "energy_meV_per_magnetic_atom": 2.5}, {"order": "spins opposed in all of the Mn–Mn pairs at 3.59 Å, all at 4.81 Å and all at 6.21 Å", "energy_meV_per_magnetic_atom": 31}]}, "ground_state": {"method": "r²SCAN+rVV10", "program": "dft", "energy_above_hull_meV_per_atom": 105}, "notes_on_the_results": {"notes": ["By their coarse meshes of k-points, the list's energies can be several meV off.", "Another structure of this formula, one built by analogy with a form of LaCrSe₃, in space group Pnma, lies 73 meV per atom below the crystal.", "Spins are opposed in all of the Mn–Mn pairs at 3.55 Å and in none at 4.81 Å. The spins form (100) layers 3.0 to 5.0 Å apart, two up and two down. The pairs that Se bridges at over 140° are Mn–Se–Mn at 4.81 Å (143°), all parallel.", "This is the lowest state found from 14 collinear starts. The list's distances and energies, per Mn, are from rougher runs with fewer k-points, on the structure relaxed from parallel spins. With the two compared states relaxed and with the full k-points, this state lies 11.5 meV per Mn below parallel spins. The list leaves out further states, from +10.8 up.", "Calculated moments can open a gap as narrow as this crystal's in one that is really a metal, as r²SCAN's do in TaSe₂, though a real gap may also be wider."]}}